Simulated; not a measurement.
{"material": "HfO2 with Ca on 3.12% of the cation sites and compensating vacancies on 1.56% of the O sites, as a (001) film at +1% biaxial strain", "series": ["Fluorite oxides with 1 Ca on cation sites and 1 anion vacancy, in a cell of 32 formula units, as a (001) film at +1% strain: the host changes", "HfO2 with 1 X on cation sites and 1 anion vacancy, in a cell of 32 formula units, as a (001) film at +1% strain: the element X changes", "HfO2 with 1 Ca on cation sites and 1 anion vacancy, in a cell of 32 formula units, as a (001) film: the strain changes"], "method": "Plane-wave PAW DFT in our DFT code, with static nuclei, in a neutral periodic cell of 32 formula units, Hf31CaO63. Structures were searched with the learned potential PET-MAD, which also proposed the steps, and relaxed on r²SCAN+rVV10's forces at the k-point (¼, ¼, ¼). Values in r²SCAN, PBEsol and LDA are each relaxed again in that functional, on its own lattice, and HSE06's are single points on the r²SCAN+rVV10 structures. Energies, gaps and charges are taken on four k-points that include Γ, after a search for lower electronic states, which also tries spin in the main method, and in the others if the gap is narrow. A gap is between the last filled and the first empty level there, a defect's included. The smooth cutoff is centred at 570 eV, or 510 eV in HSE06. The film is a bulk cell with no surfaces, whose plane is held at this strain from the same composition's stress-free polar phase (positive is tensile). It can stretch and shear out of that plane. The polar phase's long axis is a, its polar and spacer layers alternate along b, and its polar axis is c. Space groups are those of the pure oxides. Each phase was tested for a plateau by relaxing its atoms further, towards 0.001 eV/Å, and then its cell if they moved, and any fall of over 0.5 meV per formula unit was kept. The cations are in one fixed quasi-random arrangement. Coordinations are Hoppe's effective ones, with their weighted bond lengths. PET-MAD tried each compensating vacancy or guest anion on each site in turn, separately in each stress-free phase. The search for the tetragonal phase leans against forms in which Hf and Zr lose their eighth bond, and of two searches for a sevenfold phase, one that keeps it whole is preferred to one that half collapses. Each rival phase is clamped to the same plane, in the lowest of the orientations that fit it best. The polar phase has the film's named orientation, and is listed again in its own lowest one, which is the fair match for its rivals. Lattices are in the first one's axes. The orientations that are tried follow the pure phase's shape and symmetry, so with dopants or vacancies an untried one can lie lower. The other methods keep the main one's orientations, which needn't be their lowest, as the functionals differ in how far they favour a denser one. A phase that wasn't found may last in an orientation that fits less well. Two cells' levels are lined up by the mean electrostatic potential at their O atoms. There is no vibrational, surface or interface energy.", "known_errors": ["The checks against measurements give mean differences, for r²SCAN+rVV10 unless another method is named. Our marks were set beforehand. A value's is in brackets, and changes between compositions or stresses have to be within 50% of their size, with 80% going the right way.", "The polar phase's lattice constants, against measured ones of HfO2 with Ce, Y or Zr and of ZrO2: 0.6% off on 16 values (mark 1%). This met our marks.", "The HSE06 gap, against a film of Hf0.5Zr0.5O2: 6% too high on 1 value (mark 10%). This met our marks.", "The tetragonal phase's energy over the monoclinic's at 0 K, against the heats of that change in hot HfO2 and ZrO2: 28% too high on 2 values (mark 30%); the change is 98% off. This missed our marks.", "Whether the dopants with which one lab found a high remanent polarisation (Y, La, Sr, Ba, Nd, Sm and Er) favour polar over monoclinic HfO2, at 6.25%, more than those with a low one (Al, Ga, In, Mg, Co and Ni): 42 of 42 pairs go the right way. This met our marks. The order within either group wasn't tested.", "Which way HfO2's phases move with more Y, Sr, Ba, Mg or Ce, against experiment: 5 of 6 go the right way. This met our marks. The wrong one is Mg's.", "Other dopants weren't checked, nor the effects of vacancies or strain.", "VASP's r²SCAN+rVV10 differs by 6% on 23 energies (of 36 meV per formula unit on average).", "In undoped crystals, on 33 energies (of 47 meV per formula unit on average), the differences from the RPA are 6% for r²SCAN+rVV10, 33% for r²SCAN, 13% for PBEsol, 35% for LDA and 50% for HSE06.", "A doped cell's stress-free phases are searched twice, the second time harder. So a lower form may remain.", "Another quasi-random arrangement of the dopants changed 84 energies between phases by 24% on average, and 28 meV per formula unit at most."], "energy_over_the_polar_phase_meV_per_formula_unit": {"monoclinic (P2₁/c)": {"r²SCAN+rVV10": -36.5, "r²SCAN": -49.9, "PBEsol": -52.2, "LDA": -43.2, "HSE06": -55.6, "methods_agree_on_the_sign": "yes"}, "antipolar orthorhombic (Pbca)": {"r²SCAN+rVV10": -22.1, "r²SCAN": -18.0, "PBEsol": -19.1, "LDA": -21.5, "HSE06": -12.6, "methods_agree_on_the_sign": "yes"}, "best-oriented polar": {"r²SCAN+rVV10": -5.9, "r²SCAN": -5.8, "PBEsol": -5.5, "LDA": -5.6, "HSE06": -2.6, "methods_agree_on_the_sign": "yes"}}, "lowest_of_these": {"r²SCAN+rVV10": "monoclinic", "r²SCAN": "monoclinic", "PBEsol": "monoclinic", "LDA": "monoclinic", "HSE06": "monoclinic"}, "changes": {"from": "HfO2 with Ca on 3.12% of the cation sites and compensating vacancies on 1.56% of the O sites, as a (001) film at 0% biaxial strain", "the monoclinic (P2₁/c) phase's energy over that of the polar phase in the film's named orientation, in meV per formula unit": {"r²SCAN+rVV10": -4.4, "r²SCAN": -3.4, "PBEsol": -4.8, "LDA": -5.9, "HSE06": -4.0, "methods_agree_on_the_sign": "yes"}, "the antipolar orthorhombic (Pbca) phase's energy over that of the polar phase in the film's named orientation, in meV per formula unit": {"r²SCAN+rVV10": -5.7, "r²SCAN": -4.8, "PBEsol": -5.5, "LDA": -6.4, "HSE06": 0.4, "methods_agree_on_the_sign": "too close to tell"}, "the best-oriented polar phase's energy over that of the polar phase in the film's named orientation, in meV per formula unit": {"r²SCAN+rVV10": -5.9, "r²SCAN": -5.8, "PBEsol": -5.5, "LDA": -5.6, "HSE06": -2.6, "methods_agree_on_the_sign": "yes"}, "the polar phase's gap, in eV": {"r²SCAN+rVV10": -0.02, "r²SCAN": -0.02, "PBEsol": -0.01, "LDA": -0.02, "HSE06": -0.02, "methods_agree_on_the_sign": "too close to tell"}, "the polar phase's last filled and first empty levels, in eV": {"HSE06": [-0.01, -0.03]}}, "phases": {"polar orthorhombic (Pca2₁)": {"search": "PET-MAD relaxed 17 starts, of which 17 kept this phase, and r²SCAN+rVV10 refined 1.", "r²SCAN+rVV10": {"a_b_c_A": [5.288, 5.071, 5.033], "volume_per_cation_site_A3": 33.74, "by_element": {"Ca": {"coordination": 6.0, "bond_A": 2.304, "bader_charge_e": 1.58}, "Hf": {"coordination": 6.6, "bond_A": 2.135, "bader_charge_e": 2.73}, "O": {"coordination": 3.4, "bond_A": 2.137, "bader_charge_e": -1.37}}, "mean_anion_shifts_from_fluorite_A": {"tetragonal_along_a": 0.352, "polar_along_c": 0.268, "antipolar_along_c": 0.27}, "mean_stress_in_the_plane_GPa": 4.5, "rms_shift_from_the_pure_phase_A": 0.09}, "r²SCAN": {"a_b_c_A": [5.303, 5.084, 5.049]}, "PBEsol": {"a_b_c_A": [5.285, 5.071, 5.03]}, "LDA": {"a_b_c_A": [5.237, 5.03, 4.983]}, "gap_eV": {"r²SCAN+rVV10": 4.02, "r²SCAN": 4.11, "PBEsol": 3.63, "LDA": 3.57, "HSE06": 5.19}, "lowest_sites_found": [{"what": "anion vacancy", "bonded_sites": ["Ca", "Hf", "Hf"], "nearest_dopant_A": 2.0}]}, "monoclinic (P2₁/c)": {"search": "PET-MAD relaxed 22 starts, of which 22 kept this phase, and r²SCAN+rVV10 refined 4.", "r²SCAN+rVV10": {"a_b_c_A": [5.288, 5.071, 5.222], "angles_deg": [99.0, 90.0, 90.0], "volume_per_cation_site_A3": 34.57, "by_element": {"Ca": {"coordination": 5.9, "bond_A": 2.276, "bader_charge_e": 1.57}, "Hf": {"coordination": 6.7, "bond_A": 2.13, "bader_charge_e": 2.72}, "O": {"coordination": 3.4, "bond_A": 2.133, "bader_charge_e": -1.36}}, "mean_stress_in_the_plane_GPa": 3.3}, "r²SCAN": {"a_b_c_A": [5.303, 5.084, 5.252], "angles_deg": [99.2, 90.0, 90.0]}, "PBEsol": {"a_b_c_A": [5.285, 5.071, 5.235], "angles_deg": [99.3, 90.0, 90.0]}, "LDA": {"a_b_c_A": [5.237, 5.03, 5.182], "angles_deg": [99.3, 90.0, 90.0]}, "gap_eV": {"r²SCAN+rVV10": 4.29, "r²SCAN": 4.39, "PBEsol": 3.87, "LDA": 3.79, "HSE06": 5.45}, "last_filled_and_first_empty_levels'_shifts_from_the_polar_phase_eV": {"HSE06": [-0.04, 0.22]}, "lowest_sites_found": [{"what": "anion vacancy", "bonded_sites": ["Ca", "Hf", "Hf"], "nearest_dopant_A": 2.1}]}, "antipolar orthorhombic (Pbca)": {"search": "PET-MAD relaxed 18 starts, of which 18 kept this phase, and r²SCAN+rVV10 refined 2.", "r²SCAN+rVV10": {"a_b_c_A": [5.288, 5.071, 4.968], "angles_deg": [89.9, 89.8, 90.0], "volume_per_cation_site_A3": 33.31, "by_element": {"Ca": {"coordination": 6.0, "bond_A": 2.308, "bader_charge_e": 1.58}, "Hf": {"coordination": 6.7, "bond_A": 2.134, "bader_charge_e": 2.73}, "O": {"coordination": 3.4, "bond_A": 2.135, "bader_charge_e": -1.37}}, "mean_stress_in_the_plane_GPa": 2.7}, "r²SCAN": {"a_b_c_A": [5.303, 5.084, 4.984], "angles_deg": [90.0, 89.8, 90.0]}, "PBEsol": {"a_b_c_A": [5.285, 5.071, 4.967], "angles_deg": [90.0, 89.8, 90.0]}, "LDA": {"a_b_c_A": [5.237, 5.03, 4.924], "angles_deg": [90.0, 89.8, 90.0]}, "gap_eV": {"r²SCAN+rVV10": 4.39, "r²SCAN": 4.63, "PBEsol": 3.94, "LDA": 3.82, "HSE06": 5.55}, "last_filled_and_first_empty_levels'_shifts_from_the_polar_phase_eV": {"HSE06": [-0.1, 0.26]}, "lowest_sites_found": [{"what": "anion vacancy", "bonded_sites": ["Ca", "Hf", "Hf"], "nearest_dopant_A": 2.0}]}, "tetragonal (P4₂/nmc)": {"search": "PET-MAD relaxed 1 start, of which 0 kept this phase, and r²SCAN+rVV10 refined 1.", "not_found": "In r²SCAN+rVV10 it distorted past our own limits for counting it as that phase. It ended 0.35 Å rms from the pure tetragonal phase, with 0 atoms over 0.7 Å from its sites, and 41% of the way to the polar phase. That end lies at +37.9 meV per formula unit from the polar phase."}, "non-polar orthorhombic (Pbcn)": {"search": "PET-MAD relaxed 19 starts, of which 17 kept this phase, and r²SCAN+rVV10 refined 1.", "not_found": "In r²SCAN+rVV10 it relaxed to a structure nearer to the monoclinic phase. It ended 0.09 Å rms from the pure monoclinic phase, with 0 atoms over 0.7 Å from its sites, and 11% of the way to the tetragonal phase. That end lies at -9.0 meV per formula unit from the polar phase."}, "best-oriented polar": {"search": "PET-MAD relaxed 18 starts, of which 18 kept this phase, and r²SCAN+rVV10 refined 2.", "r²SCAN+rVV10": {"a_b_c_A": [5.288, 5.071, 5.0], "volume_per_cation_site_A3": 33.52, "by_element": {"Ca": {"coordination": 5.9, "bond_A": 2.299, "bader_charge_e": 1.58}, "Hf": {"coordination": 6.6, "bond_A": 2.131, "bader_charge_e": 2.73}, "O": {"coordination": 3.4, "bond_A": 2.133, "bader_charge_e": -1.37}}, "mean_stress_in_the_plane_GPa": 2.3}, "r²SCAN": {"a_b_c_A": [5.303, 5.084, 5.014]}, "PBEsol": {"a_b_c_A": [5.285, 5.071, 4.999], "angles_deg": [89.9, 89.9, 90.0]}, "LDA": {"a_b_c_A": [5.237, 5.03, 4.955], "angles_deg": [89.9, 89.9, 90.0]}, "gap_eV": {"r²SCAN+rVV10": 4.06, "r²SCAN": 4.15, "PBEsol": 3.67, "LDA": 3.62, "HSE06": 5.23}, "last_filled_and_first_empty_levels'_shifts_from_the_polar_phase_eV": {"HSE06": [-0.02, 0.03]}}}, "r²SCAN+rVV10_structure_of_the_polar_phase": {"cell_A": [[10.575, 0.0, 0.0], [0.0, 10.143, 0.0], [-0.004, 0.012, 10.066]], "fractional_positions": {"Ca": "0.0125 0.0089 0.0048", "Hf": "0.0174 0.0088 0.4989; 0.9854 0.2409 0.2475; 0.9856 0.2416 0.7514; 0.0169 0.5117 0.0033; 0.0186 0.5037 0.4959; 0.9854 0.7418 0.2530; 0.9904 0.7321 0.7312; 0.2322 0.0096 0.2504; 0.2322 0.0090 0.7523; 0.2635 0.2398 0.9983; 0.2666 0.2400 0.5000; 0.2354 0.5093 0.2489; 0.2347 0.5063 0.7518; 0.2676 0.7452 0.0001; 0.2698 0.7442 0.5002; 0.5167 0.0109 0.9992; 0.5181 0.0101 0.4990; 0.4826 0.2421 0.2496; 0.4841 0.2409 0.7489; 0.5112 0.5048 0.0015; 0.5166 0.5080 0.5018; 0.4830 0.7429 0.2515; 0.4840 0.7433 0.7499; 0.7367 0.0133 0.2458; 0.7366 0.0111 0.7469; 0.7665 0.2433 0.0000; 0.7685 0.2420 0.4999; 0.7340 0.5057 0.2536; 0.7342 0.5084 0.7531; 0.7482 0.7372 0.0102; 0.7649 0.7432 0.5011", "O": "0.1376 0.1503 0.1301; 0.1162 0.1450 0.3761; 0.1347 0.1415 0.6227; 0.1253 0.1570 0.8694; 0.0666 0.4137 0.1803; 0.1849 0.4085 0.4282; 0.0686 0.4099 0.6774; 0.1849 0.4153 0.9333; 0.1352 0.6471 0.1236; 0.1168 0.6429 0.3745; 0.1366 0.6427 0.6218; 0.1089 0.6460 0.8723; 0.0733 0.9060 0.1995; 0.1874 0.9128 0.4378; 0.0643 0.9095 0.6836; 0.1841 0.9018 0.9217; 0.3856 0.1062 0.1233; 0.3671 0.1072 0.3746; 0.3864 0.1071 0.6240; 0.3680 0.1041 0.8745; 0.3189 0.3429 0.1792; 0.4346 0.3407 0.4311; 0.3176 0.3410 0.6798; 0.4328 0.3399 0.9274; 0.3850 0.6068 0.1262; 0.3661 0.6073 0.3754; 0.3864 0.6066 0.6256; 0.3623 0.6087 0.8752; 0.3214 0.8432 0.1785; 0.4353 0.8423 0.4288; 0.3191 0.8412 0.6792; 0.4390 0.8409 0.9299; 0.6319 0.1455 0.1229; 0.6178 0.1438 0.3725; 0.6354 0.1454 0.6229; 0.6146 0.1431 0.8735; 0.5670 0.4085 0.1800; 0.6834 0.4092 0.4308; 0.5691 0.4112 0.6826; 0.6846 0.4151 0.9321; 0.6300 0.6408 0.1310; 0.6146 0.6447 0.3788; 0.6375 0.6442 0.6291; 0.6094 0.6421 0.8790; 0.5751 0.9046 0.1734; 0.6857 0.9093 0.4259; 0.5700 0.9094 0.6773; 0.6972 0.9100 0.9266; 0.8752 0.1177 0.1293; 0.8681 0.1046 0.3757; 0.8864 0.1080 0.6233; 0.8601 0.1174 0.8689; 0.8190 0.3468 0.1783; 0.9333 0.3403 0.4270; 0.8168 0.3437 0.6771; 0.9302 0.3527 0.9239; 0.8808 0.6089 0.1231; 0.8640 0.6077 0.3748; 0.8860 0.6011 0.6224; 0.8647 0.6431 0.8747; 0.8283 0.8493 0.1633; 0.9346 0.8370 0.4341; 0.8226 0.8422 0.6811"}}, "run_times": ["one phase's search with PET-MAD, and its r²SCAN+rVV10 relaxations in our DFT code, 10 runs (95 atoms): 480 to 2,834 s each on 4 vCPUs (AMD EPYC).", "tighter r²SCAN+rVV10 relaxations of the phases in our DFT code, 5 runs (95 atoms): 64 to 168 s each on 8 vCPUs (AMD EPYC, Intel Xeon).", "one phase's r²SCAN+rVV10 relaxations in our DFT code as a clamped film, with starts and steps from PET-MAD, 6 runs (95 atoms): 96 to 336 s each on 8 vCPUs (AMD EPYC, Intel Xeon).", "r²SCAN+rVV10 single points in our DFT code, with a search for lower electronic states and Bader charges (95 atoms): 2,420 s on 8 vCPUs (Intel Xeon).", "the phases, bands and saddle relaxed again in r²SCAN, in our DFT code, with steps from PET-MAD (95 atoms): 4,815 s on 8 vCPUs (Intel Xeon).", "tighter r²SCAN relaxations of the phases in our DFT code (95 atoms): 381 s on 8 vCPUs (Intel Xeon).", "r²SCAN single points in our DFT code, with a search for lower electronic states (95 atoms): 1,144 s on 8 vCPUs (Intel Xeon).", "the phases, bands and saddle relaxed again in PBEsol, in our DFT code, with steps from PET-MAD (95 atoms): 2,226 s on 8 vCPUs (Intel Xeon).", "tighter PBEsol relaxations of the phases in our DFT code (95 atoms): 275 s on 8 vCPUs (Intel Xeon).", "PBEsol single points in our DFT code, with a search for lower electronic states (95 atoms): 315 s on 8 vCPUs (Intel Xeon).", "the phases, bands and saddle relaxed again in LDA, in our DFT code, with steps from PET-MAD (95 atoms): 2,707 s on 8 vCPUs (Intel Xeon).", "tighter LDA relaxations of the phases in our DFT code (95 atoms): 151 s on 8 vCPUs (Intel Xeon).", "LDA single points in our DFT code, with a search for lower electronic states (95 atoms): 168 s on 8 vCPUs (Intel Xeon).", "HSE06 single points in our DFT code, with a search for lower electronic states (95 atoms): 3,182 s on 16 vCPUs (Intel Xeon).", "HSE06 single points in our DFT code, with a search for lower electronic states (95 atoms): 124 s on one H100."]}